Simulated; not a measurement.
{"formula": "Pu2N2Se", "space_group": "P6_3/mmc", "property": "relaxed structure and formation energy", "method": {"name": "r²SCAN", "program": "dft", "known_error": "On compounds of Pa to Cm in our tests, with or without rVV10, it missed over 50 measured formation enthalpies by 0.07 to 0.08 eV per atom and 147 volumes by 2.2% on average."}, "notes": ["A learned potential took the relaxation's first steps, and DFT finished it. No distortion of lower symmetry was looked for, except any that an order of spins or orbitals brings, so the crystal may be unstable against one.", "In our tests the cohesive energies of Th to Cm missed by up to 1 eV per atom.", "The density takes Pu's mass number as 244.", "A partly filled 5f shell has several states in r²SCAN, and a calculation can end in one that is up to 0.1 eV per atom above the lowest, with another gap and another ranking of the magnetic orders.", "The moments on plutonium are the spins alone, without the orbital moment, which opposes the spin and is usually as large or larger. The real moments on plutonium, and their order, may be quite different, or they may vanish.", "Plutonium has no stable isotope, so this crystal is radioactive.", "r²SCAN can choose the wrong magnetic order, or give one to a crystal that really has none."], "caution": "Some of these results are doubtful; see the notes after them.", "values": {"formation_energy_eV_per_atom": -1.695, "cohesive_energy_eV_per_atom": 5.41, "band_gap_eV": 0.26, "gap_is_direct": false, "least_direct_gap_eV": 0.29, "density_g_per_cm3": 11.06, "volume_Å3_per_atom": 17.87, "magnetic_order": "ferromagnetic", "kind_of_order_is_decided_in_this_method": false, "net_moment_μB_per_formula_unit": 8.0, "dimensions_of_bonding": 3, "is_polar": false, "nearest_neighbours_Å": {"Pu–N": 2.26, "Pu–Se": 3.04}, "neighbours": {"Pu": "4 N (1 at 2.26 and 3 at 2.29 Å) and 3 Se at 3.04 Å", "N": "4 Pu (1 at 2.26 and 3 at 2.29 Å)", "Se": "6 Pu at 3.04 Å"}, "shortest_distances_of_other_pairs_Å": {"Pu–Pu": 3.57}}, "structure": {"cell": {"a": 3.854, "c": 13.894}, "sites": [["Pu", "4f", "1/3", "2/3", 0.1006], ["N", "4f", "1/3", "2/3", 0.5618], ["Se", "2b", 0, 0, 0.25]], "relaxed_in": "r²SCAN", "before_relaxation": {"source": "a calculated one from the Alexandria database", "space_group": "P6_3/mmc", "cell": {"a": 3.818, "c": 13.75}, "sites": [["Pu", "4f", "1/3", "2/3", 0.101], ["N", "4f", "1/3", "2/3", 0.5615], ["Se", "2b", 0, 0, 0.25]]}}, "notes_on_the_results": {"notes": ["Through its 4 N and 3 Se, Pu shares a face with 1 Pu, edges with 9 Pu, and corners with 6 Pu.", "The formation energy is relative to distorted δ-Pu (not its usual form, antiferromagnetic in r²SCAN, unlike the real metal), N₂ molecules and trigonal Se.", "No energy above the hull was calculated in this method.", "The magnetic order is undecided, since the states that were compared may fill their orbitals differently.", "An order of the f orbitals strains the crystal by up to 0.3% and shifts atoms by up to 0.02 Å, which is averaged out in the structure that is given. Before that averaging, half of Pu has 4 N (1 at 2.25, 1 at 2.28 and 2 at 2.29 Å) and half has 4 N (2 at 2.27, 1 at 2.30 and 1 at 2.31 Å).", "The band gap is indirect, from a point near k = (0.26, 0.24, 0.01) to a point near k = (0.23, 0.2, 0.49). At their nearest, the two edges' k-points lie 0.25 Å⁻¹ apart. Both edges of the gap belong to the majority spin. The least direct gap within one spin lies at a point near k = (0.25, 0.23, 0). r²SCAN puts the filled 5f levels of plutonium too high and the empty ones too low, so the real gap may be much wider than r²SCAN's. Spin–orbit coupling, which is left out, splits the 5f bands of plutonium, and may change the band gap markedly. Here k is in the reciprocal axes of the conventional cell.", "The f electrons can settle in several states here, and a plain start needn't reach the lowest. So after a first relaxation and search of the magnetic orders, the DFT code searched for it, on coarse settings and with no symmetry imposed. The r²SCAN structure and order were then found again, starting from that search's orbitals, which may have less symmetry than the structure that is given. A lower state may still exist, as in a larger cell. Each search of the orbitals was also tried with a negligible U, of 10⁻⁶ eV, which can change where it ends. The crystal isn't compared with competing phases, since their orbitals weren't searched in that way. The ground state wasn't run with spin–orbit coupling, since such a run can't be started from chosen orbitals here."]}, "run_times": {"relaxation_and_ground_state": ["The learned potential PET-OMat, first guess at the structure, which DFT may not use (10 atoms): 14 s on 4 vCPUs (Intel Xeon).", "r²SCAN single point, 44 runs (spin-polarised): from 26 s (10 atoms, 72 k-points) to 25 min (20 atoms, 64 k-points) on 4 vCPUs, summing to 5.9 h.", "r²SCAN single point, 13 runs (spin-polarised): from 28 s (20 atoms, 150 k-points, light settings) to 9.8 min (20 atoms, 252 k-points) on 16 vCPUs, summing to 48 min.", "r²SCAN single point (40 atoms, 32 k-points, spin-polarised, light settings): 11 min on 32 vCPUs (Intel Xeon).", "r²SCAN relaxation, 5 runs (spin-polarised): from 64 s (10 atoms, 768 k-points, 6 steps) to 27 min (20 atoms, 120 k-points, 5 steps) on 16 vCPUs, summing to 63 min.", "r²SCAN relaxation, 2 runs (10 atoms, spin-polarised): 27 min (240 k-points, 2 steps) and 53 min (128 k-points, 15 steps) on 4 vCPUs (Intel Xeon).", "r²SCAN relaxation, with its SCF unconverged (20 atoms, 112 k-points, spin-polarised): 99 s on 16 vCPUs (Intel Xeon).", "r²SCAN search for the lowest filling of the orbitals, 6 runs (16 k-points, spin-polarised, light settings): from 51 s (10 atoms) to 15 min (20 atoms) on 4 vCPUs (Intel Xeon), summing to 32 min.", "r²SCAN single point with band energies, 3 runs (10 atoms, 240 k-points, spin-polarised): from 13 min (bands at 30 k-points) to 18 min (bands at 256 k-points) on 4 vCPUs (Intel Xeon), summing to 47 min.", "Together these used 70 vCPU-hours."]}}